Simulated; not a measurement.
{"film": "amorphous In–Ga–Zn oxide (In:Ga:Zn = 4:2:3)", "defect": "two H in an oxygen vacancy", "series": "Pairs of H in oxygen vacancies in amorphous In–Ga–Zn oxide (In:Ga:Zn = 4:2:3), from site to site", "method": "Plane-wave PAW DFT in our DFT code, at the one k-point (¼, ¼, ¼) and at the film's own fixed lattice. r²SCAN found the structures, with the middle of a smooth cutoff at 330 eV in the searches and then at 540 eV. HSE06, DD-PBE0 and HISS are single points at those structures, at 510 eV. DD-PBE0 has 1/ε∞ = 0.267 of exact exchange, by the film's calculated ε∞, and HISS is a double range-separated hybrid. An even number of electrons was relaxed without spin, and then tested for a lower magnetic state in r²SCAN, but in the hybrids only at saddles with a narrow gap. \"HSE06, relaxed\" is no single point, but has each structure converged again in HSE06. At each charge DFT relaxed starting structures about the site, and for a full shell that stayed there a learned potential proposed more. The lowest form at the site was taken, which needn't be the lowest in the cell. Where hops were searched, it then settled, step by step, into any lower minimum that it reaches with its electrons kept, either over less than 0.2 eV or, if that minimum is no hop away, by a way no higher than its lowest hop. Values are for the settled form unless they say otherwise. At charge 0 only forms with both H on metals were searched, and others may lie lower. At +2, which was searched less widely, the pair is H₂, or one H on metal with a hydroxyl near it. A formation energy has the Fermi level at the conduction edge, counts O from ½O₂ and H from ½H₂ at rest, and has Kumagai and Oba's correction for a charge's images. A level (q/q′) is the Fermi level at which those charges tie. Levels are counted from the same method's conduction edge in the perfect cell, with its atoms at rest, so a negative one is in the gap and a positive one in the band. That edge is at Γ, from a 2×2×2 mesh. Electrons that spread over more than a quarter of the atoms are the band's, and give no value. Atoms' shares and charges, lengths and harmonic wavenumbers are r²SCAN's. A free energy adds the ideal gas and three modes for each atom that comes or goes, and no other change in the film's vibrations or edges. To see whether the glass itself had relaxed, each full shell's form was undone, with any missing O put back in the best of up to 25 holes. A form one hop away wasn't, and may include such a gain. It's the end of one of the lowest few hops, and others may end lower. In, Ga and Zn count as bonded to O within 2.65, 2.35 and 2.5 Å, and to H within 2.45, 2.2 and 2.25. A bond to O is broken or made if it passes that by 0.15 Å on both sides. Coordinates are in Å from the O, the vacant site, the H or the middle of two H.", "film's_making": "The film is modelled by 6 cubic, periodic and stoichiometric cells of 168 atoms, with no surface and no hydrogen of their own. A learned potential cooled each from a melt, at 10 K/ps from 1,900 to 700 K, at no pressure. 2 more of this film's cells were dropped for beginning to crystallise. r²SCAN relaxed the cells to zero pressure, though a cube keeps a shear stress of about 1 GPa, and aged them: it put a vacancy (neutral, and +2) or a proton at each O, or a hydride beside each metal atom, relaxed, undid that and relaxed again, and kept any form that was over 0.04 eV lower with no O–O or metal–metal bond. A wider search can still find lower ones. A sputtered or ALD film isn't made so, and its structure may differ.", "known_errors": "At 34 sites r²SCAN's search was repeated with twice the effort and another seed. Of their 60 forms, 49 kept their energy within 0.05 eV. Seven came out lower, by up to 0.4 eV (about 30% of r²SCAN's gap), and four higher, by up to 0.75. Forms in five compositions were relaxed again in cells eight times as large, in r²SCAN at the lower cutoff and with no new search. Some bare vacancies then gave their electrons to the band, and fell by 0.4 to 1.5 eV (30% of r²SCAN's gap or more), so the small cell can hold forms that a film wouldn't. They were all three neutral ones whose filled level lay within 0.3 eV of the conduction edge, three of 13 from there to 0.7, and seven of nine at +1 within 0.6, but none of 13 deeper forms. With electrons kept at the defect, 39 levels moved by 0.05 eV (root mean square; 4% of that gap), and 81 formation energies by 0.06, but 20 others, in which more than five atoms move over 0.5 Å, by 0.18 (15%). At the same structures, 16 r²SCAN levels differed in VASP by 0.04 eV, and 40 formation energies by 0.07 (root mean squares; 3 and 5% of the gap). From each method's conduction edge, 29 levels lay on average 0.57 eV higher in r²SCAN than in the RPA with G₀W₀'s edge, and 0.40 higher in HSE06 (19 and 14% of G₀W₀'s gap). DD-PBE0's and HISS's differed from the RPA's by 2 and 5% of it (root mean squares), though their gaps are 17% wider.", "lab_check": "We found no measured thermodynamic level or formation energy of this defect in an amorphous film, so those and their trends with composition are unchecked. HSE06's gap of amorphous InGaZnO₄ is 21% under measured ones, and DD-PBE0's and HISS's are 8 to 9% over.", "cell": {"atoms": "In32 Ga16 Zn24 O96", "side_Å": 12.91, "film's_density_g/cm³": 6.04}, "site": "cell 5, site 72 (In3), an O that was chosen at random, apart from its cell's others", "that_O_in_the_perfect_film": {"its_metals_(and_how_many_O_each_has)": "In at 2.07 Å (5 O), In at 2.10 Å (6 O), In at 2.17 Å (6 O)", "Bader_charge_e": -1.3, "electron's_potential_energy_over_the_mean_at_O_eV": 0.39, "atoms_within_3.5_Å_xyz": "O 0.00 0.00 0.00; In -0.66 -1.39 1.39; In 2.07 -0.05 -0.38; In -0.57 2.06 -0.35; O 1.67 2.09 -0.75; O -1.81 -2.15 -0.17; Zn -2.30 -0.69 -1.47; O -2.13 1.20 -1.53; O -0.62 0.26 2.87; O 1.81 0.04 -2.57; O 2.71 0.77 1.52; O 1.13 -1.91 2.35; O 0.04 2.85 1.54; In 1.18 1.51 2.69; Zn -0.60 -2.93 -1.56; O -1.07 -1.48 -2.84"}, "cell's_gap_eV": {"r²SCAN": 1.12, "HSE06": 2.2, "DD-PBE0": 3.06, "HISS": 3.15, "HSE06, relaxed": 2.27}, "calculated_static_permittivity_in_the_correction": 13.1, "charges": [{"charge": "+2", "starting_structures": "31, of which 3 went to another place or bonding", "hydrogen_is": "one H on metal and a hydroxyl", "hydrogen": [{"nearest_O_Å": 2.457, "its_metals": "In at 1.80 Å (5 O), In at 2.25 Å (5 O)", "other_H_Å": 4.071, "Bader_charge_e": -0.43}, {"nearest_O_Å": 0.977, "next_O_Å": 2.1, "between_those_O_Å": 3.02, "nearest_O's_metals": "In at 2.17 Å (5 O), In at 2.32 Å (6 O), In at 2.43 Å (5 O)", "other_H_Å": 4.071, "Bader_charge_e": 0.59}], "from_the_chosen_site_Å": 2.18, "film's_change": {"furthest_move": "In by 1.30 Å", "move_over_0.5_Å": "1 In", "bonds_broken": "1 In–O and 1 Ga–O", "bonds_made": "2 In–O and 1 Ga–O"}, "atoms_within_3.5_Å_xyz": "O 0.71 1.07 0.54; In 0.13 -0.08 -1.51; H -1.46 -0.85 -1.14; H 1.46 0.85 1.14; O 1.29 -1.72 -0.94; O -0.63 -1.87 1.30; O -0.48 2.00 -1.74; In -0.89 1.81 1.80; In 1.41 -2.20 1.10; O -2.49 0.48 1.78; O 2.18 0.68 -2.13; In 1.78 2.46 -0.98; In -2.21 -2.52 0.17", "H's_wavenumbers_cm⁻¹": [3526, 1566, 939, 808, 661, 449], "formation_energy_eV": {"r²SCAN": 1.66, "HSE06": 1.79, "DD-PBE0": 2.51, "HISS": 2.59, "HSE06, relaxed": 1.86}, "of_which_the_images'_correction_in_r²SCAN_eV": 0.35, "to_add_for_a_free_energy_eV": {"for its O, against 0.2 bar of O₂": {"100 °C": -0.38}, "for its H, against 0.05 bar of H₂": {"100 °C": 0.72}, "note": "Those two gases can't be in equilibrium together. In H₂, water sets a far lower potential for O, which wasn't calculated."}}, {"charge": "+1", "starting_structures": "2, of which 1 trapped their charge elsewhere in the film and 1 gave electrons to the conduction band", "no_form": "r²SCAN found none here, and the hybrids weren't tried."}, {"charge": "0", "starting_structures": "39", "hydrogen_is": "two H on metals", "hydrogen": [{"nearest_O_Å": 2.562, "its_metals": "In at 1.87 Å (5 O), In at 2.08 Å (4 O), Zn at 2.17 Å (4 O)", "other_H_Å": 2.527, "Bader_charge_e": -0.47}, {"nearest_O_Å": 2.461, "its_metals": "In at 1.89 Å (5 O), In at 1.93 Å (4 O)", "other_H_Å": 2.527, "Bader_charge_e": -0.47}], "from_the_chosen_site_Å": 0.45, "film's_change": {"furthest_move": "O by 0.42 Å", "bonds_broken": "2 In–O", "bonds_made": "1 In–O and 1 Ga–O"}, "atoms_within_3.5_Å_xyz": "H 0.78 -0.89 -0.44; H -0.78 0.89 0.44; In -0.42 -0.83 1.26; In 2.27 0.24 -0.50; O -1.66 -1.63 -0.22; In -0.57 2.60 -0.35; Zn -2.21 -0.26 -1.58; O 1.55 2.28 -0.76; Zn -0.32 -2.40 -1.54; O -0.41 0.73 2.87; O 1.33 -1.41 2.27; O -2.02 1.65 -1.69; O -0.86 -1.01 -2.86; O 2.78 1.19 1.41; O 2.00 0.49 -2.71", "H's_wavenumbers_cm⁻¹": [1558, 1383, 834, 782, 705, 474], "formation_energy_eV": {"r²SCAN": 3.59, "HSE06": 3.4, "DD-PBE0": 3.4, "HISS": 3.57, "HSE06, relaxed": 3.39}, "a_lower_form_one_hop_away": {"hop": "from two H on metals to H₂", "barrier_in_r²SCAN_eV": 0.98, "formation_energy_eV": {"r²SCAN": 3.45, "HSE06": 3.27, "DD-PBE0": 3.3, "HISS": 3.55, "HSE06, relaxed": 3.27}}, "to_add_for_a_free_energy_eV": {"for its O, against 0.2 bar of O₂": {"100 °C": -0.38}, "for its H, against 0.05 bar of H₂": {"100 °C": 0.58, "250 °C": 0.82}, "note": "Those two gases can't be in equilibrium together. In H₂, water sets a far lower potential for O, which wasn't calculated."}}], "level_(+2/0)_from_the_conduction_edge_eV": {"r²SCAN": 0.97, "HSE06": 0.81, "DD-PBE0": 0.44, "HISS": 0.49, "HSE06, relaxed": 0.77}, "that_level_with_the_lower_forms_one_hop_away_eV": {"r²SCAN": 0.89, "HSE06": 0.74, "DD-PBE0": 0.39, "HISS": 0.48, "HSE06, relaxed": 0.7}, "stable_charge_at_the_conduction_edge,_before_any_hop": {"r²SCAN": "+2", "HSE06": "+2", "DD-PBE0": "+2", "HISS": "+2", "HSE06, relaxed": "+2"}, "those_methods_agree_on_it": true, "formation_energy_of_this_site's_vacancy_with_no_H,_before_any_settling_elsewhere,_by_charge_eV": {"+2": {"r²SCAN": 2.53, "HSE06": 2.63, "DD-PBE0": 3.37, "HISS": 3.54, "HSE06, relaxed": 2.67}, "0": {"r²SCAN": 3.09, "HSE06": 2.79, "DD-PBE0": 2.83, "HISS": 3.14, "HSE06, relaxed": 2.79}}, "energy_of_filling_it_from_H₂,_for_each_H,_with_electrons_at_the_conduction_edge_eV": {"from charge 0 to 0": {"r²SCAN": 0.25, "HSE06": 0.3, "DD-PBE0": 0.29, "HISS": 0.22, "HSE06, relaxed": 0.3}, "from charge +2 to 0": {"r²SCAN": 0.53, "HSE06": 0.39, "DD-PBE0": 0.02, "HISS": 0.02, "HSE06, relaxed": 0.36}}, "note_on_the_runs": "A run of rough relaxations has up to four, with the time of all and the steps of the longest.", "run_times": ["rough r²SCAN relaxations of a search, in our DFT code, 23 runs (168 to 169 atoms): 48 to 532 s each on 8 vCPUs (AMD EPYC).", "relaxations with a learned potential, and not DFT, 2 runs (169 atoms): 6 to 12 s each on one shared H100.", "r²SCAN relaxation and single point, in our DFT code, 4 runs (168 to 169 atoms): 217 to 287 s each on 8 vCPUs (AMD EPYC).", "single points in HSE06, DD-PBE0, HISS, with the search for lower states, in our DFT code, 3 runs (168 to 169 atoms): 38 to 76 s each on one H200.", "HSE06 relaxation and single point, in our DFT code, 3 runs (168 to 169 atoms): 22 to 33 s each on one H200.", "r²SCAN force constants by finite differences, in our DFT code, 3 runs (168 to 169 atoms): 240 to 591 s each on 8 vCPUs (AMD EPYC).", "the molecule O₂ in each method, in our DFT code (2 atoms): 291 s on 8 vCPUs (AMD EPYC).", "the molecule H₂ in each method, in our DFT code (2 atoms): 179 s on 8 vCPUs (AMD EPYC).", "single points in r²SCAN, HSE06, DD-PBE0, HISS, with the search for lower states, in our DFT code (168 atoms): 124 s on one H200.", "single points in HSE06, with the search for lower states, in our DFT code (168 atoms): 43 s on one H200."]}